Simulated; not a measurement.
{"formula": "C14H10Cl4Fe2N8", "space_group": "P2_1/c", "property": "band gap and magnetic moments under pressure", "method": {"name": "r²SCAN+rVV10, from cells of slightly less and more volume with the shape and atoms relaxed, at 0 K", "program": "dft", "known_error": "In our tests of r²SCAN on nine mostly stiff crystals without moments, the gap's dE/d ln V was on average 1.0 eV from the measured one and its dE/dP 7 meV per GPa, though a soft crystal's error per GPa can be many times that, and those tests say nothing of a magnet's slopes."}, "notes": ["Its molecules, chains or layers are only weakly bound to one another, so the modulus, and any slope per GPa, is rough.", "The remaining notes are on the crystal's structure and ground state.", "Without a U, the gap in r²SCAN+rVV10 of a compound with moments on an open d shell can be several times too narrow.", "r²SCAN+rVV10 can choose the wrong magnetic order, or give one to a crystal that really has none."], "caution": "Some of these results are doubtful; see the notes after them.", "values": {"gap_slope_with_pressure_meV_per_GPa": -10.3, "gap_slope_with_log_volume_eV": 0.21, "least_direct_gap_slope_with_log_volume_eV": 0.16, "log_moment_slope_with_log_volume": -0.01, "hydrostatic_bulk_modulus_GPa": 20.2}, "structure": {"cell": {"a": 14.343, "b": 9.038, "c": 6.548, "beta": 92.65}, "sites": [["Fe", "4e", 0.231, 0.1603, 0.1915], ["C", "4e", 0.0357, 0.5469, 0.546], ["C", "4e", 0.1592, 0.6456, 0.6713], ["C", "4e", 0.2558, 0.6636, 0.7414], ["C", "4e", 0.2964, 0.6977, 0.2728], ["C", "4e", 0.3909, 0.691, 0.3241], ["C", "4e", 0.3957, 0.5449, 0.8132], ["C", "4e", 0.4418, 0.6782, 0.8429], ["N", "4e", 0.0206, 0.6896, 0.5881], ["N", "4e", 0.0977, 0.7451, 0.165], ["N", "4e", 0.1248, 0.5134, 0.5997], ["N", "4e", 0.3041, 0.5367, 0.7636], ["H", "4e", 0.0393, 0.2507, 0.9444], ["H", "4e", 0.2544, 0.5985, 0.2523], ["H", "4e", 0.424, 0.5843, 0.3487], ["H", "4e", 0.4315, 0.0605, 0.328], ["H", "4e", 0.4838, 0.1801, 0.6207], ["Cl", "4e", 0.1487, 0.1327, 0.5458], ["Cl", "4e", 0.3352, 0.1838, 0.8962]], "relaxed_in": "r²SCAN+rVV10", "starting_structure": "a measured one from the Crystallography Open Database"}, "ground_state": {"method": "r²SCAN+rVV10", "program": "dft", "energy_above_hull_meV_per_atom": 189, "band_gap_eV": 0.96, "magnetic_order": "antiferromagnetic", "kind_of_order_is_decided_in_this_method": false}, "notes_on_the_results": {"notes": ["With 2% less and more volume (steps of 0.02 in ln V), and the shape and atoms relaxed, in the same magnetic order, the pressure changes by +0.44 and −0.37 GPa, which is a bulk modulus of 20.2 GPa. Each 1% of volume changes a by 0.30%, b by 0.29% and c by 0.43%, and the angles too.", "The r²SCAN+rVV10 gap changes by −5 meV when squeezed and by +4 meV when stretched, so dE/d ln V is 0.21 eV and dE/dP is −10.3 meV per GPa.", "The least direct gap changes by −4 meV when squeezed and by +3 meV when stretched, so its dE/d ln V is 0.16 eV and its dE/dP is −8.1 meV per GPa.", "The integral of the spin density's size, which is 0.22 μB per atom, changes by +0.02% when squeezed and by −0.02% when stretched, so d ln m/d ln V is −0.01.", "A slope of under 1 eV in the volume is within the method's error, so even its sign is unsure.", "The remaining notes are on the crystal's structure and ground state.", "Its volume ends 5% smaller than in the measured structure from which it began. The calculation leaves out thermal and zero-point expansion.", "The magnetic order is undecided, since the lowest states are too close to rank with confidence."]}, "run_times": {"this_property": ["r²SCAN+rVV10 relaxation in a fixed cell, 9 runs (76 atoms, 48 k-points, spin-polarised): from 2.8 min (4 steps) to 12 min (8 steps) on 16 vCPUs, summing to 46 min.", "r²SCAN+rVV10 single point with band energies, 3 runs (76 atoms, 48 k-points, bands at 35 k-points, spin-polarised): 94 s to 1.8 min each on 16 vCPUs (AMD EPYC), summing to 5.0 min.", "Together these used 14 vCPU-hours."]}}